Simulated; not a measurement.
{"formula": "La4Ni3Al16", "space_group": "P4/mmm", "property": "optical response and colour of a metal", "method": {"name": "r²SCAN", "program": "dft", "known_error": "In our tests on 21 metals, its reflectance near 633 nm missed the measured one by 4 percentage points in the median, but by 19 to 28 in copper, TiN and AuAl₂, and in an earlier test by 38 in VN."}, "notes": ["The spectrum is that of independent particles, without local fields or spin–orbit coupling. The free electrons' damping isn't calculated, but taken as 0.1 eV. The transitions between bands are smeared by 0.1 eV, and their lifetimes, which would smooth peaks and dips, are left out.", "A reflectance is a flat surface's at normal incidence, and the colour is that of its mirror reflection in daylight. They and ε are means over polarisations. The film is free-standing and has that mean ε, and the sunlight is AM1.5G. The sphere is far smaller than the wavelength, and a value for a range is a mean over photon energy.", "r²SCAN misplaces the f levels of La, so the transitions from or to them are unreliable.", "The lowest plasmon is taken as the first energy at which ε₁ rises through zero with an ε₂ under 2, or under 5 if that zero is sharp. The strongest peak of energy loss can lie far higher. Over 8 eV ε₁ often grazes zero, so the plasmon can be many eV wide, and another zero could have counted. Its energy hasn't been tested against measurement."], "values": {"unscreened_plasma_energy_of_free_electrons_eV": 2.89, "least_unscreened_plasma_energy_over_polarisations_eV": 1.82, "polarisation_of_plasmon_and_onset": "across c", "lowest_plasmon_eV": 14.56, "interband_onset_eV": null, "reflectance_percent": {"450 nm": 61, "550 nm": 58, "633 nm": 57, "650 nm": 57}, "permittivity_at_633_nm": {"ε1": 4.8, "ε2": 29}, "interband_ε2": {"0.5 eV": 51, "0.75 eV": 49, "1 eV": 33, "1.25 eV": 31, "1.5 eV": 32, "2 eV": 29, "3 eV": 18, "5 eV": 7.2}, "colour_CIELAB": {"L*": 81, "a*": 0, "b*": -3, "C*": 3}, "sunlight_absorbed_by_an_opaque_piece_percent": 41, "daylight_through_a_10_nm_film_percent": 15, "width_of_hyperbolic_range_eV": 0.0, "absorption_of_a_small_sphere_in_water_um2_per_um3": {"400 to 700 nm": 11, "700 to 1350 nm": 4.1}, "mean_interband_ε2_from_800_to_2500_nm": 38}, "structure": {"cell": {"a": 6.191, "c": 11.399}, "sites": [["La", "4i", 0, 0.5, 0.1933], ["Ni", "1a", 0, 0, 0], ["Ni", "2e", 0, 0.5, 0.5], ["Al", "2g", 0, 0, 0.2248], ["Al", "2h", 0.5, 0.5, 0.1992], ["Al", "4j", 0.2805, 0.2805, 0], ["Al", "8r", 0.2527, 0.2527, 0.3858]], "relaxed_in": "r²SCAN", "starting_structure": "a guess, made by putting other elements into a known structure and scaling its cell"}, "ground_state": {"method": "r²SCAN", "program": "dft", "energy_above_hull_meV_per_atom": 114, "magnetic_order": "none"}, "notes_on_the_results": {"notes": ["The free electrons' plasma energy is 2.89 eV (3.3 across c and 1.8 along c). The plasmon is given for light polarised across c, where the crystal conducts best. That polarisation's ε₁ first rises through zero at 0.55 eV, but with an ε₂ of 44 that is too damped to count as a plasmon. The lowest zero that is sharp, or has little loss, is the plasmon at 14.56 eV.", "For light polarised across c, the ε₂ of the transitions between bands is already over 1 at 0.3 eV, the lowest energy that is looked at, so no onset is given. A clear window, in which it stays under 1 just above the plasmon, is looked for only where the plasmon lies under 5 eV.", "At 633 nm, depending on the polarisation, it reflects 58% across c and 55% along c, a contrast of 3 points.", "The absorption of a small sphere of it in water has no strong, clear peak between 0.5 and 5 eV, but rises to 74 μm² per μm³ by 5 eV. The sphere's plasmon needs ε₁ near −3.5 and a small ε₂.", "From 0.3 eV, the lowest energy that is looked at, to 0.55 eV, ε₁ is negative for one polarisation and positive for another, and that is the widest of several such stretches. But to count as hyperbolic it has to be larger in size than ε₂ in both, and no such range is 0.05 eV wide. Within that stretch it comes nearest at 0.31 eV, where ε is −67 + 102i across c and 48 + 81i along c."]}, "run_times": {"this_property": ["r²SCAN single point with independent-particle optics (23 atoms, 150 k-points, 75-point k-mesh for the optics, 265 bands, k·p interpolation between the k-points): 54 s on 16 vCPUs (AMD EPYC)."]}}